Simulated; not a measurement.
{"material": "Fm-3m HfN(100) on Pmmn Cu₃Ge(100)", "family": "joints between two conductors", "design": {"substrate": "Cu3Ge", "film": "HfN", "fit": 1}, "method": "One abrupt interface between two stoichiometric slabs in vacuum, at 0 K, with the film strained to the substrate. Indices are on the axes of each space group's standard setting. Each crystal was relaxed beforehand in r²SCAN+rVV10 in VASP. The learned potential PET-MAD ranked its faces and endings, and with D3 chose the arrangement, and but for magnetic metals and some other magnets set the film's thinning and inner displacements and each slab's far face, which DFT holds as they are. r²SCAN+rVV10 in our DFT code (PAW, 480 eV, dipole correction) relaxed up to 6 Å on each side of the interface, and the same atoms of each slab alone, for up to three pairs of endings. The values are those of the pair with the highest work of separation less the cost of its two cuts, which is the potential's less what the bare slabs gain in DFT.", "check_against_measurements": {"summary": "The works were compared with published values for 30 pairs. The 6 pairs of solid elements, whose values rest on estimated surface energies, were 0.27 J/m² off (root mean square), but the 24 of a metal on a carbide, nitride or boride, mostly measured as liquid drops and then raised by 28% (the median by which the solid metals' calculated surface energies exceed their liquids' measured surface tensions), were 1.3 J/m² too high on average, and their differences hardly beat predicting none (1.15 against 1.26 J/m²). The work functions of 41 faces, nearly all of elements, were 0.31 eV off, and 0.11 eV too low on average. Works between other compounds, and the distance, are unchecked. About a fifth of the library was added after this comparison: most of its magnets, ordered alloys and semimetals, every crystal of over 24 atoms, and those with Pr, Nd or a noble gas.", "properties": {"work of separation": {"bar": "missed, with an error in a change of 1.18 J/m², against a bar of 0.45 and 1.44 for predicting no change", "least_change_taken_as_resolved": "1.45 J/m²"}, "contact potential": {"bar": "missed, with an error in a change of 0.41 eV, against a bar of 0.30 and 0.82 for predicting no change", "least_change_taken_as_resolved": "0.45 eV"}}}, "warnings": ["Nothing tests how far the two crystals would react in time, or whether this interface could be grown. Other faces, endings or oxygen contents can give very different values."], "substrate": {"formula": "Cu3Ge", "space_group": "Pmmn", "lattice_lengths_A": [4.158, 5.218, 4.519], "face": "(100)", "cells_in_the_ending": 1, "outer_planes_before_relaxing": "Cu₃Ge, Cu₃Ge at 2.1 Å", "on_the_relaxed_bare_face": "each element's outermost atom lies at a depth of 0.0 Å for Ge and 0.1 Å for Cu", "bare_work_function_eV": 4.89}, "film": {"formula": "HfN", "space_group": "Fm-3m", "lattice_lengths_A": [4.514, 4.514, 4.514], "face": "(100)", "cells_in_the_ending": 1, "outer_planes_before_relaxing": "HfN, HfN at 2.3 Å", "on_the_relaxed_bare_face": "each element's outermost atom lies at a depth of 0.0 Å for N and 0.2 Å for Hf", "note": "The lattice lengths are the unstrained crystal's, and the bare levels the strained film's.", "bare_work_function_eV": 2.23}, "fit": "7 cells of HfN(100) on 3 of Cu₃Ge(100), with [013] along [01-1], in 70.7 Å² and 156 atoms; the film is strained by +3.9% and −4.5% in the plane and +0.2% along its normal", "values": {"work_of_separation_J_per_m2": 2.26, "shortest_distance_across_A": 2.81, "contact_potential_eV": -2.66}, "standard_errors": {}, "definitions": {"work_of_separation_J_per_m2": "The energy to part the interface into two relaxed slabs, with the film still strained.", "shortest_distance_across_A": "The shortest distance between an atom of the substrate and one of the film.", "contact_potential_eV": "The film's work function less the substrate's, on the bare faces that join."}, "search": ["the learned potential PET-MAD, with D3's dispersion, relaxed 32 placings, and has a work of separation of 2.18 J/m² for this one", "Cu₃Ge ends, before relaxing and in one cell of its face, in Cu₃Ge, Cu₃Ge at 2.1 Å", "HfN ends, before relaxing and in one cell of its face, in HfN, HfN at 2.3 Å"], "other_endings": [], "bonding": "shortest distance across 2.81 Å (Hf–Cu, the film's atom first); contacts within 1.17 times their covalent radii and 0.7 Å of both atoms' shortest: Hf–Cu 25.4 per nm² at 2.81–3.49 Å, Hf–Ge 7.1 per nm² at 2.84–3.16 Å", "structure": {"cell_A": [[4.519, 5.218, 0.0], [-9.039, 5.218, 0.0], [0.0, 0.0, 38.4]], "symbols": "Cu Cu Cu Ge Cu Cu Cu Ge Cu Cu Cu Ge Cu Cu Cu Ge Cu Cu Cu Ge Cu Cu Cu Ge Cu Cu Cu Ge Cu Cu Cu Ge Cu Cu Cu Ge Cu Cu Cu Ge Cu Cu Cu Ge Cu Cu Cu Ge Cu Cu Cu Ge Cu Cu Cu Ge Cu Cu Cu Ge Cu Cu Cu Ge Cu Cu Cu Ge Cu Cu Cu Ge Hf N Hf N Hf N Hf N Hf N Hf N Hf N Hf N Hf N Hf N Hf N Hf N Hf N Hf N Hf N Hf N Hf N Hf N Hf N Hf N Hf N Hf N Hf N Hf N Hf N Hf N Hf N Hf N Hf N Hf N Hf N Hf N Hf N Hf N Hf N Hf N Hf N Hf N Hf N Hf N Hf N Hf N", "substrate_atoms": 72, "positions_from_the_learned_potential_A": [[-0.75, 5.22, 7.04], [-3.01, 9.12, 7.06], [-3.01, 6.54, 7.06], [-0.77, 7.83, 6.91], [-3.81, 7.83, 9.12], [-6.02, 3.89, 9.11], [-1.5, 6.55, 9.11], [-3.72, 5.22, 9.08], [-0.73, 5.22, 11.16], [-3.0, 9.14, 11.16], [-3.0, 6.52, 11.16], [-0.78, 7.83, 11.19], [-3.78, 7.82, 13.24], [-6.03, 3.92, 13.24], [-1.52, 6.53, 13.23], [-3.74, 5.22, 13.22], [-0.72, 5.22, 15.27], [-3.01, 9.14, 15.29], [-2.99, 6.51, 15.3], [-0.79, 7.81, 15.28], [-3.77, 7.82, 17.39], [-6.04, 3.85, 17.35], [-1.54, 6.5, 17.39], [-3.81, 5.17, 17.41], [-5.27, 5.22, 7.04], [1.51, 3.9, 7.06], [-7.53, 6.54, 7.06], [-5.29, 7.83, 6.91], [0.71, 2.61, 9.12], [3.02, 3.89, 9.11], [-6.02, 6.55, 9.11], [-8.24, 5.22, 9.08], [-5.25, 5.22, 11.16], [1.52, 3.92, 11.16], [-7.52, 6.52, 11.16], [-5.3, 7.83, 11.19], [0.74, 2.61, 13.24], [3.0, 3.91, 13.24], [-6.03, 6.52, 13.24], [-8.26, 5.21, 13.21], [-5.24, 5.23, 15.32], [1.49, 3.92, 15.29], [-7.53, 6.5, 15.28], [-5.31, 7.84, 15.3], [0.75, 2.59, 17.39], [2.95, 3.88, 17.41], [-6.04, 6.55, 17.38], [-8.26, 5.21, 17.37], [3.77, 5.22, 7.04], [-3.01, 3.9, 7.06], [1.51, 6.54, 7.06], [-0.77, 2.61, 6.91], [-3.81, 2.61, 9.12], [-1.5, 3.89, 9.11], [-1.5, 1.33, 9.11], [0.8, 5.22, 9.08], [3.79, 5.22, 11.16], [-3.0, 3.92, 11.16], [1.52, 6.52, 11.16], [-0.78, 2.61, 11.19], [-3.78, 2.62, 13.25], [-1.52, 3.91, 13.23], [-1.52, 1.3, 13.24], [0.79, 5.22, 13.21], [3.79, 5.21, 15.31], [-2.98, 3.94, 15.34], [1.51, 6.53, 15.31], [-0.79, 2.61, 15.28], [-3.78, 2.6, 17.41], [-1.43, 3.92, 17.41], [-1.47, 1.35, 17.39], [0.83, 5.25, 17.37], [-5.67, 5.44, 31.3], [-3.73, 6.56, 31.49], [-3.74, 6.56, 29.14], [-5.67, 5.44, 29.16], [-5.68, 5.44, 26.89], [-3.74, 6.56, 26.89], [-3.74, 6.56, 24.64], [-5.67, 5.44, 24.65], [-5.67, 5.44, 22.37], [-3.74, 6.55, 22.28], [-3.74, 6.55, 19.93], [-5.69, 5.44, 20.22], [0.14, 0.97, 31.3], [-6.96, 7.3, 31.49], [-6.97, 7.3, 29.14], [0.14, 0.96, 29.16], [0.14, 0.97, 26.89], [-6.97, 7.3, 26.89], [-6.96, 7.3, 24.63], [0.14, 0.96, 24.66], [0.13, 0.96, 22.38], [-6.97, 7.3, 22.28], [-6.97, 7.32, 19.99], [0.14, 0.96, 20.24], [1.43, 6.93, 31.3], [-1.15, 2.83, 31.49], [-1.16, 2.83, 29.14], [1.43, 6.93, 29.16], [1.43, 6.93, 26.89], [-1.16, 2.83, 26.89], [-1.16, 2.83, 24.64], [1.43, 6.93, 24.65], [1.42, 6.93, 22.38], [-1.16, 2.83, 22.3], [-1.15, 2.8, 19.99], [1.42, 6.94, 20.24], [-1.8, 7.67, 31.3], [-4.38, 3.57, 31.49], [-4.38, 3.57, 29.14], [-1.8, 7.67, 29.16], [-1.8, 7.68, 26.89], [-4.38, 3.58, 26.89], [-4.39, 3.58, 24.63], [-1.8, 7.67, 24.65], [-1.8, 7.67, 22.37], [-4.39, 3.58, 22.28], [-4.39, 3.6, 19.95], [-1.79, 7.67, 20.22], [-5.03, 8.42, 31.3], [-3.09, 9.54, 31.49], [-3.09, 9.54, 29.14], [-5.03, 8.42, 29.16], [-5.03, 8.42, 26.89], [-3.09, 9.54, 26.89], [-3.09, 9.54, 24.64], [-5.03, 8.42, 24.65], [-5.03, 8.42, 22.38], [-3.09, 9.54, 22.29], [-3.09, 9.51, 19.95], [-5.03, 8.42, 20.24], [0.78, 3.95, 31.3], [2.72, 5.06, 31.49], [2.72, 5.07, 29.14], [0.78, 3.95, 29.16], [0.78, 3.95, 26.89], [2.72, 5.07, 26.89], [2.72, 5.06, 24.64], [0.78, 3.95, 24.66], [0.78, 3.95, 22.39], [2.72, 5.07, 22.28], [2.7, 5.08, 19.95], [0.78, 3.93, 20.25], [-2.44, 4.69, 31.3], [-0.51, 5.81, 31.49], [-0.51, 5.81, 29.14], [-2.45, 4.69, 29.16], [-2.45, 4.69, 26.89], [-0.51, 5.81, 26.89], [-0.51, 5.81, 24.64], [-2.45, 4.69, 24.65], [-2.45, 4.69, 22.38], [-0.51, 5.81, 22.28], [-0.5, 5.8, 19.95], [-2.43, 4.68, 20.24]], "relaxed_positions_A": [[-0.75, 5.22, 7.04], [-3.01, 9.12, 7.06], [-3.01, 6.54, 7.06], [-0.77, 7.83, 6.91], [-3.81, 7.83, 9.12], [-6.02, 3.89, 9.11], [-1.5, 6.55, 9.11], [-3.72, 5.22, 9.08], [-0.73, 5.22, 11.16], [-3.0, 9.14, 11.16], [-3.0, 6.52, 11.16], [-0.78, 7.83, 11.19], [-3.77, 7.83, 13.27], [-6.03, 3.91, 13.26], [-1.52, 6.54, 13.24], [-3.73, 5.21, 13.23], [-0.71, 5.22, 15.31], [-3.0, 9.14, 15.31], [-2.98, 6.5, 15.32], [-0.79, 7.82, 15.34], [-3.77, 7.81, 17.42], [-6.05, 3.86, 17.4], [-1.52, 6.52, 17.42], [-3.78, 5.2, 17.49], [-5.27, 5.22, 7.04], [1.51, 3.9, 7.06], [-7.53, 6.54, 7.06], [-5.29, 7.83, 6.91], [0.71, 2.61, 9.12], [3.02, 3.89, 9.11], [-6.02, 6.55, 9.11], [-8.24, 5.22, 9.08], [-5.25, 5.22, 11.16], [1.52, 3.92, 11.16], [-7.52, 6.52, 11.16], [-5.3, 7.83, 11.19], [0.75, 2.61, 13.26], [3.0, 3.9, 13.25], [-6.03, 6.52, 13.26], [-8.26, 5.21, 13.22], [-5.23, 5.22, 15.37], [1.51, 3.93, 15.33], [-7.53, 6.49, 15.31], [-5.31, 7.83, 15.36], [0.77, 2.6, 17.43], [2.97, 3.9, 17.46], [-6.07, 6.54, 17.42], [-8.26, 5.21, 17.42], [3.77, 5.22, 7.04], [-3.01, 3.9, 7.06], [1.51, 6.54, 7.06], [-0.77, 2.61, 6.91], [-3.81, 2.61, 9.12], [-1.5, 3.89, 9.11], [-1.5, 1.33, 9.11], [0.8, 5.22, 9.08], [3.79, 5.22, 11.16], [-3.0, 3.92, 11.16], [1.52, 6.52, 11.16], [-0.78, 2.61, 11.19], [-3.76, 2.61, 13.28], [-1.52, 3.91, 13.26], [-1.52, 1.31, 13.26], [0.8, 5.22, 13.22], [3.78, 5.21, 15.33], [-2.97, 3.95, 15.37], [1.53, 6.51, 15.37], [-0.79, 2.61, 15.33], [-3.78, 2.62, 17.44], [-1.44, 3.92, 17.45], [-1.47, 1.35, 17.46], [0.82, 5.24, 17.46], [-5.67, 5.44, 31.35], [-3.73, 6.56, 31.54], [-3.73, 6.56, 29.18], [-5.67, 5.44, 29.21], [-5.67, 5.44, 26.93], [-3.73, 6.56, 26.93], [-3.73, 6.56, 24.66], [-5.67, 5.44, 24.7], [-5.67, 5.44, 22.42], [-3.73, 6.56, 22.33], [-3.73, 6.55, 20.0], [-5.69, 5.45, 20.25], [0.14, 0.97, 31.35], [-6.96, 7.3, 31.54], [-6.96, 7.3, 29.18], [0.14, 0.97, 29.21], [0.14, 0.97, 26.93], [-6.96, 7.3, 26.93], [-6.96, 7.3, 24.65], [0.14, 0.97, 24.71], [0.14, 0.96, 22.42], [-6.96, 7.3, 22.32], [-6.96, 7.32, 20.04], [0.14, 0.97, 20.28], [1.43, 6.93, 31.35], [-1.15, 2.83, 31.54], [-1.15, 2.83, 29.18], [1.43, 6.93, 29.21], [1.43, 6.93, 26.93], [-1.15, 2.83, 26.93], [-1.15, 2.83, 24.66], [1.43, 6.93, 24.7], [1.43, 6.94, 22.42], [-1.15, 2.83, 22.34], [-1.15, 2.81, 20.04], [1.43, 6.94, 20.27], [-1.79, 7.68, 31.35], [-4.38, 3.58, 31.54], [-4.38, 3.58, 29.18], [-1.8, 7.68, 29.21], [-1.8, 7.68, 26.93], [-4.38, 3.58, 26.93], [-4.38, 3.58, 24.66], [-1.8, 7.68, 24.7], [-1.79, 7.67, 22.41], [-4.38, 3.58, 22.32], [-4.38, 3.61, 19.99], [-1.79, 7.67, 20.26], [-5.02, 8.42, 31.35], [-3.08, 9.54, 31.54], [-3.09, 9.54, 29.18], [-5.02, 8.42, 29.21], [-5.03, 8.42, 26.93], [-3.09, 9.54, 26.93], [-3.09, 9.54, 24.65], [-5.02, 8.42, 24.71], [-5.02, 8.42, 22.42], [-3.09, 9.54, 22.33], [-3.09, 9.52, 20.03], [-5.03, 8.43, 20.26], [0.79, 3.95, 31.35], [2.73, 5.07, 31.54], [2.72, 5.07, 29.18], [0.79, 3.95, 29.21], [0.79, 3.95, 26.93], [2.72, 5.07, 26.93], [2.72, 5.07, 24.66], [0.79, 3.95, 24.71], [0.78, 3.95, 22.42], [2.72, 5.07, 22.33], [2.7, 5.08, 20.0], [0.78, 3.93, 20.28], [-2.44, 4.7, 31.35], [-0.5, 5.81, 31.54], [-0.51, 5.81, 29.18], [-2.44, 4.69, 29.21], [-2.44, 4.7, 26.93], [-0.51, 5.81, 26.93], [-0.51, 5.81, 24.66], [-2.45, 4.7, 24.7], [-2.44, 4.7, 22.42], [-0.5, 5.81, 22.33], [-0.48, 5.81, 19.99], [-2.41, 4.68, 20.27]], "largest_force_eV_per_A": 0.023}, "run_times": ["structure search with the learned potential PET-MAD and D3 (156 atoms): 188 s on 16 vCPUs (AMD EPYC).", "r²SCAN+rVV10 relaxation of a slab in our DFT code, 3 runs (72 to 156 atoms): 81 to 901 s each on 16 vCPUs (AMD EPYC).", "r²SCAN+rVV10 single point of a slab in our DFT code (156 atoms): 464 s on 60 vCPUs (AMD EPYC).", "r²SCAN+rVV10 single point of a slab in our DFT code, 2 runs (72 to 84 atoms): 103 to 197 s each on 16 vCPUs (AMD EPYC, Intel Xeon)."]}